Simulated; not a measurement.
{"formula": "Pd3V2S8", "space_group": "P-3m1", "property": "electronic permittivity and Born charges", "method": {"name": "HSE06 perturbation theory, with the ions held, on the structure from r²SCAN+rVV10", "program": "dft", "known_error": "In our tests of HSE06 on 19 crystals without moments, the electronic permittivity was typically 2% from the measured one, and at worst 35% too low."}, "notes": ["The indices and the reflectance, at normal incidence, hold well below the gap and above the vibrations, and the polarisability is by Clausius and Mossotti's relation. A single permittivity is a mean over directions, and the single index and the reflectance follow from the mean electronic permittivity. The principal indices are listed lowest first, and the birefringence is their spread.", "Tensors have x along a and y in the plane of a and b, and a Born tensor is that of the atom at its site's listed position, with a row for each direction of the field. An element's sites are numbered in the structure's order.", "The structure's stability wasn't tested in HSE06."], "caution": "Some of these results are doubtful; see the notes after them.", "values": {"electronic_permittivity": 7.46, "refractive_index": 2.73, "principal_refractive_indices": [2.602, 2.602, 2.972], "birefringence": 0.37, "reflectance_below_the_gap": 0.215, "electronic_polarisability_Å3_per_formula_unit": 46.9, "electronic_permittivity_tensor": [[6.77, 0, 0], [0, 6.77, 0], [0, 0, 8.83]], "born_charges_e": [{"site": "Pd", "mean": -0.36, "tensor": [[-0.14, 0, 0], [0, -0.58, 0.98], [0, 0.75, -0.34]]}, {"site": "V", "mean": 2.05, "tensor": [[1.08, 0, 0], [0, 1.08, 0], [0, 0, 3.97]]}, {"site": "S1", "mean": -1.29, "tensor": [[-0.24, 0, 0], [0, -0.24, 0], [0, 0, -3.38]]}, {"site": "S2", "mean": -0.08, "tensor": [[-0.05, -0.09, 0.19], [-0.09, -0.15, -0.11], [-0.33, 0.19, -0.03]]}]}, "structure": {"cell": {"a": 7.235, "c": 6.352}, "sites": [["Pd", "3e", 0.5, 0, 0], ["V", "2d", "1/3", "2/3", 0.3119], ["S", "2d", "1/3", "2/3", 0.6331], ["S", "6i", 0.1716, 0.8284, 0.1852]], "relaxed_in": "r²SCAN+rVV10", "starting_structure": "a calculated one from the Open Quantum Materials Database"}, "ground_state": {"method": "r²SCAN+rVV10", "program": "dft", "energy_above_hull_meV_per_atom": 53, "magnetic_order": "none"}, "notes_on_the_results": {"notes": ["Where the gap without exact exchange is narrow or closed, as it is here, HSE06's electronic permittivity can be far off.", "The remaining notes are on the crystal's structure and ground state.", "At its size, the gap in r²SCAN+rVV10 is typically 20 to 40% too narrow, by our tests, and can be under half the real one."]}, "run_times": {"this_property": ["HSE06 single point (13 atoms, 36 k-points): 22 s on 16 vCPUs (AMD EPYC).", "HSE06 DFPT permittivity and Born charges with their ground state (13 atoms, 36 k-points, further k-points of its own for the field's response): 57 s on 32 vCPUs (AMD EPYC).", "Together these used 36 vCPU-minutes."]}}